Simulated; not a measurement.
{"formula": "Mg3Ag4In2Ga2", "space_group": "P-3m1", "property": "optical response and colour of a metal", "method": {"name": "r²SCAN", "program": "dft", "known_error": "In our tests on 21 metals, its reflectance near 633 nm missed the measured one by 4 percentage points in the median, but by 19 to 28 in copper, TiN and AuAl₂, and in an earlier test by 38 in VN."}, "notes": ["The spectrum is that of independent particles, without local fields or spin–orbit coupling. The free electrons' damping isn't calculated, but taken as 0.1 eV. The transitions between bands are smeared by 0.1 eV, and their lifetimes, which would smooth peaks and dips, are left out.", "A reflectance is a flat surface's at normal incidence, and the colour is that of its mirror reflection in daylight. They and ε are means over polarisations. The film is free-standing and has that mean ε, and the sunlight is AM1.5G. The sphere is far smaller than the wavelength, and a value for a range is a mean over photon energy. The dip is the lowest clear local minimum from 390 to 750 nm, and its place is only rough.", "r²SCAN puts the filled d bands of Ag too high, so any transitions from them begin too low, in a true metal by some tenths of an eV.", "The lowest plasmon is taken as the first energy at which ε₁ rises through zero with an ε₂ under 2, or under 5 if that zero is sharp. The strongest peak of energy loss can lie far higher. Over 8 eV ε₁ often grazes zero, so the plasmon can be many eV wide, and another zero could have counted. Its energy hasn't been tested against measurement."], "structure": {"cell": {"a": 4.551, "c": 12.336}, "sites": [["Mg", "1a", 0, 0, 0], ["Mg", "2c", 0, 0, 0.2522], ["Ag", "2d", "1/3", "2/3", 0.1071], ["Ag", "2d", "1/3", "2/3", 0.655], ["In", "2d", "1/3", "2/3", 0.422], ["Ga", "2d", "1/3", "2/3", 0.8695]], "relaxed_in": "r²SCAN", "starting_structure": "a calculated one from the Alexandria database"}, "values": {"unscreened_plasma_energy_of_free_electrons_eV": 6.7, "least_unscreened_plasma_energy_over_polarisations_eV": 6.63, "polarisation_of_plasmon_and_onset": "none, as they are those of the mean ε", "lowest_plasmon_eV": 10.7, "interband_onset_eV": null, "reflectance_percent": {"450 nm": 71, "550 nm": 70, "633 nm": 67, "650 nm": 69}, "permittivity_at_633_nm": {"ε1": -12, "ε2": 14}, "dip_in_reflectance": {"wavelength_nm": 610, "reflectance_percent": 67}, "interband_ε2": {"0.5 eV": 104, "0.75 eV": 63, "1 eV": 45, "1.25 eV": 30, "1.5 eV": 18, "2 eV": 14, "3 eV": 10, "5 eV": 1.9}, "plasmonic_quality_−ε1/ε2_at_633_nm": 0.85, "colour_CIELAB": {"L*": 87, "a*": -1, "b*": -1, "C*": 2}, "sunlight_absorbed_by_an_opaque_piece_percent": 22, "daylight_through_a_10_nm_film_percent": 23, "width_of_hyperbolic_range_eV": 0.0, "absorption_of_a_small_sphere_in_water_um2_per_um3": {"400 to 700 nm": 12, "700 to 1350 nm": 2.8}, "mean_interband_ε2_from_800_to_2500_nm": 48}, "ground_state": {"method": "r²SCAN", "program": "dft", "energy_above_hull_meV_per_atom": 62, "magnetic_order": "none"}, "notes_on_the_results": {"notes": ["The free electrons' plasma energy is 6.70 eV (6.7 across c and 6.6 along c). With the transitions between bands, the lowest plasmon lies at 10.70 eV, where the mean ε₁ rises through zero and ε₂, with the free electrons' part, is 0.88.", "Up to 8 eV, the mean ε₂ of the transitions between bands has a local peak of 17 at 2.2 eV. It is already over 1 at 0.3 eV, the lowest energy that is looked at, so no onset is given. A clear window, in which it stays under 1 just above the plasmon, is looked for only where the plasmon lies under 5 eV.", "At 633 nm, by axis, ε is −4.7 + 16i across c and −26 + 9.1i along c. Depending on the polarisation, it reflects 57% across c and 88% along c, a contrast of 32 points by the unrounded values.", "The absorption of a small sphere of it in water has no strong, clear peak between 0.5 and 5 eV, but rises to 271 μm² per μm³ by 5 eV. The sphere's plasmon needs ε₁ near −3.5 and a small ε₂."]}, "run_times": {"this_property": ["r²SCAN single point with independent-particle optics (11 atoms, 400 k-points, 146 bands, k·p interpolation between the k-points): 2.2 min on 4 vCPUs (AMD EPYC)."]}}